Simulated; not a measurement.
{"film": "amorphous Ta₃N₅", "guest": "Ta", "method": "Plane-wave PAW DFT in our DFT code, at Γ, in fixed periodic cells with one added atom of the guest. Many starts were proposed by a learned potential, and r²SCAN found every structure here, with a cutoff of 330 eV, coarse grids and a held total spin. Energies are single points at those structures, with a free spin and the program's search for lower electronic states, in r²SCAN, r²SCAN+rVV10 and PBEsol at 570 eV, and in HSE06 and DD-PBE0 at 510 eV. (The cutoffs are smooth, and the program's warnings quote their upper ends, 10% higher.) Another method may prefer another site, spin or path than r²SCAN's. DD-PBE0 is PBE0 with 1/ε∞ of exact exchange, here 0.11. A full shell with a wide gap was tested for a magnetic state only in r²SCAN. There is no spin–orbit coupling, and no thermal or zero-point term. A cell's highest filled and lowest empty Kohn–Sham levels are given where they lie at the guest, shifted for its images, which can put them outside the gap.", "cells": "The film is modelled by 5 periodic cells, with no surface, which were chosen from 8 for a low energy and a wide gap. They were quenched from the melt, with springs to keep hot anions from pairing: 3 by the learned potential NEP89, under 1 GPa, at a median of about 40 K/ps and 2 by the learned potential PET-MAD-S 1.6 at a median of about 300 K/ps. The learned potential PET-MAD-S 1.6 then annealed each briefly and kept whichever of 230 or more local disturbances lowered it, and r²SCAN+rVV10 relaxed it to zero stress. This record uses 2 of them.", "check_against_measurements": "We found no measured energy of solution or charge level to check these against. Ten ions' bonds in silica, two silicate glasses and As₂Se₃ were a mean of 3.7% from those in X-ray absorption, and mostly too long, which missed our mark of 3%. The measured ions have compensating charges nearby, which these lack, and six are in a glass of another composition.", "known_errors": "Cells scatter by a median 0.14 eV, and in 10 trials another seed's first search moved the stablest energy by a mean of 0.15 eV (each about 6% of a typical one), and at worst by 0.65 eV. In cells four times as large, 9 energies at charge +1 moved by a mean of 0.02 eV (about 1%), 16 at +2 by 0.10 eV (2%), and 10 at higher charges by 0.25 eV (5%), and at worst by 0.53 eV. About a tenth of charged sites have a potential that is centred away from the guest, and can be further off. VASP's r²SCAN, at the same structures, differed from 21 energies of solution by a mean of 0.04 eV (1.5%). A search twice as hard found a site over 0.1 eV lower for 16 of 81 charges, and ended that much higher for 3. Real films have rarer and deeper sites, and other defects, than a few small cells do, and their density may differ.", "film_alone": {"atoms_in_a_cell": {"N": 70, "Ta": 42}, "density_g_per_cm3": 10.28, "r²SCAN_permittivity_at_Γ_as_a_median_of_three_cells": {"static": 42.15, "optical": 8.98}, "gap_at_Γ_eV": {"r²SCAN": 1.71, "r²SCAN+rVV10": 1.7, "PBEsol": 1.41, "HSE06": 2.33, "DD-PBE0": 2.14}}, "definitions": "An energy of solution is that of moving one atom from its own crystal (bcc Ta, relaxed in each semilocal method on a dense mesh), or from the vacuum, to the lowest site found in a cell. Any electrons go to or from the middle of that method's gap. A real contact sets another Fermi level, and each eV higher adds the charge × 1 eV, so a negative energy needn't mean that the metal dissolves. A charge is the whole cell's, and needn't be the guest's oxidation state. Its images are corrected by Kumagai and Oba's scheme. Charges from 0 to +5 were tried. A learned potential relaxed over 100 starts in a cell, in its voids and its bonds, and at each charge r²SCAN relaxed the lowest few and some others. The guest replaces no atom, so a slow reaction with the film could end lower. A charge has values only if r²SCAN leaves no loose electron, hole or spin in the film in at least half of the cells, though the film's own bonds may take up or give a pair of electrons. A level under 0 or over the gap lies in a band. Two of the film's atoms count as bonded up to 0.33 Å over their covalent radii's sum, unless both are Si, Ge, B or P and they share two or more N, O or C neighbours. A bond is listed as broken or made only if their distance also changes by over 0.5 Å, and a metal's contacts with metals, Si or Ge aren't listed.", "stablest_charge_at_mid-gap": {"r²SCAN": "+5", "r²SCAN+rVV10": "+5", "PBEsol": "+5", "HSE06": "+5", "DD-PBE0": "+5"}, "its_mean_energy_of_solution_eV": {"from_its_crystal": {"r²SCAN": -5.31, "r²SCAN+rVV10": -5.54, "PBEsol": -5.29}, "from_the_free_atom": {"r²SCAN": -13.23, "r²SCAN+rVV10": -13.84, "PBEsol": -14.22, "HSE06": -13.63, "DD-PBE0": -13.28}}, "references'_moments_μB": {"the_free_atom": 3.0}, "methods_agree_on": {"the_sign_from_its_crystal": true, "the_sign_from_the_free_atom": true}, "by_charge": {"+5": {"mean_from_its_crystal_eV": {"r²SCAN": -5.31, "r²SCAN+rVV10": -5.54, "PBEsol": -5.29}, "mean_from_the_free_atom_eV": {"r²SCAN": -13.23, "r²SCAN+rVV10": -13.84, "PBEsol": -14.22, "HSE06": -13.63, "DD-PBE0": -13.28}, "r²SCAN_lowest_sites": {"cell 1": {"from_its_crystal_eV": -5.11, "charge_correction_in_that_eV": 0.89, "film's_bonds_changed": {"broken": {"Ta–N": 21}, "made": {"Ta–N": 28}}, "neighbours_Å": "N 1.94, N 1.94, N 1.99, N 2.03, N 2.38, N 2.54", "guest's_Bader_charge_e": 2.64, "cell's_moment_μB": 0, "atoms_within_3.6_Å_of_the_guest_xyz": "N -0.98 -0.23 1.65; N 1.72 0.25 0.86; N -0.63 1.88 -0.21; N 0.11 -1.74 -1.05; N -1.57 0.05 -1.79; N 1.13 0.46 -2.23; Ta -1.59 2.03 1.69; Ta -0.63 2.09 -2.17; Ta 1.92 -1.61 -2.08; Ta 0.91 -0.12 3.18; Ta -1.37 -1.74 -2.56; N -0.02 1.73 3.01; N 2.27 -2.67 -0.25; N 0.99 -2.10 2.66; N -3.42 0.52 0.88"}, "cell 2": {"from_its_crystal_eV": -5.51, "charge_correction_in_that_eV": 0.75, "film's_bonds_changed": {"broken": {"Ta–N": 7}, "made": {"Ta–N": 10}}, "neighbours_Å": "N 1.96, N 1.98, N 2.01, N 2.06, N 2.09, N 2.80", "guest's_Bader_charge_e": 2.68, "cell's_moment_μB": 0, "atoms_within_3.6_Å_of_the_guest_xyz": "N 1.63 -0.87 -0.65; N 0.33 0.97 1.70; N -1.56 0.92 -0.87; N -1.04 -1.77 -0.12; N 1.09 1.50 -0.96; N 0.78 -1.93 1.87; Ta 2.01 2.13 1.19; Ta 1.86 -2.64 0.11; Ta 2.81 0.60 -1.54; Ta 0.87 -0.48 3.24; N -2.70 0.41 2.04; Ta -3.03 1.52 0.43; Ta -3.05 -1.54 -0.32; Ta -0.96 -3.02 1.39"}}}}, "charges_with_no_value": {"0": "In r²SCAN an electron lies in the film, away from the guest, in most or all of the cells.", "+1": "In r²SCAN an electron lies in the film, away from the guest, in most or all of the cells.", "+2": "In r²SCAN an electron lies in the film, away from the guest, in most or all of the cells.", "+3": "In r²SCAN an electron lies in the film, away from the guest, in most or all of the cells.", "+4": "In r²SCAN an electron lies in the film, away from the guest, in most or all of the cells."}, "run_times": ["the guest's starting places, by geometry alone, 2 runs: 5 to 10 s each on 4 vCPUs (AMD EPYC 9755).", "relaxations with a learned potential, and not DFT, 24 runs (113 atoms): 6 to 31 s each on one shared H100.", "relaxations at each charge, in r²SCAN at the searches' cutoff, in our DFT code, 2 runs (113 atoms): 95 to 136 s each on one H100.", "relaxations at each charge, in r²SCAN at the searches' cutoff, in our DFT code, 3 runs (113 atoms): 234 to 458 s each on 4 vCPUs (AMD EPYC 9755).", "single points in r²SCAN, then r²SCAN+rVV10, then PBEsol, with the search for lower states, in our DFT code, 6 runs (112 to 113 atoms): 168 to 575 s each on 8 vCPUs (AMD EPYC, AMD EPYC 9755).", "single points in HSE06, then DD-PBE0, with the search for lower states, in our DFT code, 2 runs (112 atoms): 21 to 22 s each on one H200.", "relaxations of the film with the guest taken out, in r²SCAN at the searches' cutoff, in our DFT code, 2 runs (112 atoms): 474 to 857 s each on 4 vCPUs (AMD EPYC 9755).", "single points in r²SCAN, with the search for lower states, in our DFT code (112 atoms): 288 s on 8 vCPUs (AMD EPYC 9755).", "single points in HSE06, then DD-PBE0, with the search for lower states, in our DFT code, 4 runs (113 atoms): 20 to 59 s each on one H100.", "the free atom in r²SCAN, in our DFT code (1 atoms): 185 s on 8 vCPUs (Intel Xeon).", "the free atom in r²SCAN+rVV10, in our DFT code (1 atoms): 312 s on 8 vCPUs (Intel Xeon).", "the free atom in PBEsol, in our DFT code (1 atoms): 91 s on 8 vCPUs (AMD EPYC).", "the free atom in HSE06, in our DFT code (1 atoms): 146 s on 8 vCPUs (AMD EPYC).", "the free atom in DD-PBE0, in our DFT code (1 atoms): 156 s on 8 vCPUs (AMD EPYC 9755).", "the guest's own crystal, relaxed in r²SCAN, in our DFT code (1 atoms): 25 s on 8 vCPUs (Intel Xeon).", "the guest's own crystal, relaxed in r²SCAN+rVV10, in our DFT code (1 atoms): 25 s on 8 vCPUs (Intel Xeon).", "the guest's own crystal, relaxed in PBEsol, in our DFT code (1 atoms): 19 s on 8 vCPUs (AMD EPYC)."]}